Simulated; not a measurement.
{"formula": "KAsBr3", "space_group": "C2/m", "property": "band gap", "method": {"name": "HSE06, without phonons or spin–orbit coupling, but for the values that name the coupling", "program": "dft", "known_error": "In our tests on 150 semiconductors to which it gave 1 to 4 eV, HSE06 missed the measured gap by 0.3 eV on average, and was up to about 1 eV too narrow in ionic ones."}, "notes": ["Coordinates of k are in the reciprocal axes of the conventional cell."], "values": {"band_gap_eV": 3.3, "gap_type": "indirect, but nearly direct", "valence_top_at": "zone-boundary point k = (0, 1, 0)", "conduction_bottom_at": "zone-boundary point k = (0, 1, 0.5)", "least_direct_gap_eV": 3.33, "least_direct_gap_at": "zone-boundary point k = (0, 1, 0)", "band_gap_with_spin_orbit_eV": 3.28}, "structure": {"cell": {"a": 8.419, "b": 8.755, "c": 10.254, "beta": 93.58}, "sites": [["K", "4g", 0, 0.2443, 0], ["As", "4i", 0.4295, 0, 0.6028], ["Br", "4i", 0.2505, 0, 0.9065], ["Br", "8j", 0.0858, 0.292, 0.6856]], "relaxed_in": "r²SCAN+rVV10", "starting_structure": "a calculated one from the Alexandria database"}, "ground_state": {"method": "r²SCAN+rVV10", "program": "dft", "energy_above_hull_meV_per_atom": 83, "band_gap_eV": 2.61, "magnetic_order": "none"}, "notes_on_the_results": {"notes": ["The gap with spin–orbit coupling is HSE06's, less the 0.02 eV that the coupling takes from the gap in r²SCAN on this structure.", "The remaining notes are on the crystal's structure and ground state.", "The crystal's relaxation began in space group P-1 with 10 atoms in the primitive cell, and ended within 0.03 Å of the higher symmetry of space group C2/m."]}, "run_times": {"this_property": ["HSE06 single point with band energies (10 atoms, 32 k-points, bands at 4 k-points): 25 s on 32 vCPUs (Intel Xeon).", "r²SCAN single point (10 atoms, 32 k-points): 12 s on 4 vCPUs (Intel Xeon).", "r²SCAN single point (10 atoms, 108 k-points): 11 s on 16 vCPUs (Intel Xeon).", "r²SCAN single point with band energies, 2 runs (10 atoms, 32 k-points): 8 s (bands at 45 k-points) and 9 s (bands at 132 k-points) on 16 vCPUs (Intel Xeon).", "r²SCAN single point with band energies (10 atoms, 32 k-points, bands at 30 k-points): 43 s on 4 vCPUs (Intel Xeon).", "r²SCAN+SOC single point with band energies (10 atoms, 32 k-points, with a search for the band edges over many further k-points): 29 s on 16 vCPUs (Intel Xeon).", "Together these used 32 vCPU-minutes.", "Of these, the runs added for a study of the band edges with spin–orbit coupling (methods run: r²SCAN, r²SCAN+SOC) used 19 vCPU-minutes.", "A calculation may also rest on runs that weren't added for it."]}}